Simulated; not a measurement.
{"formula": "AgMnAs2O7", "space_group": "C2", "property": "magnetic ordering temperature, exchange couplings and magnons", "method": {"name": "r²SCAN+U (U = 1.7 eV on Mn) fit to collinear orders' energies, with a classical Monte Carlo", "program": "The DFT code and UppASD 6.0.2", "known_error": "On oxides and fluorides with a U it was mostly too low, and came within a quarter of the measured ordering temperature for 7 of 9 in our first test but only 1 of 11 in a second, where it gave 0.1 to 2 times the measured one, and it was far too high for a ferromagnetic iodide."}, "notes": ["These values belong to the calculated collinear order, which may well not be the real one, and another order would have others.", "The couplings are from the energies of collinear orders, with the relaxed crystal held. 10 runs were made, in cells of up to 22 atoms. The k-meshes have 72 to 80 points.", "They are fitted to E = −Σ J e·e over pairs of unit vectors, so a positive J favours parallel spins. There are 5 couplings, out to 7.7 Å, which take in those of longer bonds. The fit has no separate term for one bond within that reach. They have as many terms as there are energies, so nothing tests the fit.", "The magnons are from linear spin-wave theory without anisotropy.", "The Curie–Weiss temperature is much rougher than an ordering temperature, and can have the wrong sign where couplings compete.", "A coupling's neighbours are the number of such pairs that an atom of its first site has, on average.", "With the same couplings, quantum spins S would have mean-field and Curie–Weiss temperatures (S + 1)/S times as large as these classical ones.", "With a U the couplings and magnons may still be too strong. Classical spins order too low, which can hide that in the temperature.", "The remaining notes are on the crystal's structure and ground state.", "In our tests on oxides, the gap in r²SCAN with a U missed measured ones by 0.5 eV on average, and was about as often too wide as too narrow.", "r²SCAN+U can choose the wrong magnetic order, or give one to a crystal that really has none."], "caution": "The crystal's structure or ground state is in some doubt; see the notes after the results.", "values": {"neel_temperature_K": 18, "mean_field_temperature_K": 24, "curie_weiss_temperature_K": 17, "model_keeps_the_order": true, "magnon_bandwidth_meV": 5.7, "fastest_magnon_speed_km_per_s": 0.79, "slowest_magnon_speed_km_per_s": 0.54, "mean_spins_with_what_they_induce_μB": {"Mn": 4.0}, "chief_couplings": [{"pair": "Mn–Mn", "distance_Å": 4.75, "neighbours": 2, "spins": "opposed", "J_meV": -0.36}, {"pair": "Mn–Mn", "distance_Å": 5.5, "neighbours": 4, "spins": "opposed", "J_meV": -0.11}, {"pair": "Mn–Mn", "distance_Å": 6.85, "neighbours": 2, "spins": "parallel", "J_meV": 1.16}, {"pair": "Mn–Mn", "distance_Å": 6.92, "neighbours": 4, "spins": "parallel", "J_meV": 0.75}, {"pair": "Mn–Mn", "distance_Å": 7.71, "neighbours": 2, "spins": "opposed", "J_meV": 0.19}]}, "structure": {"cell": {"a": 6.847, "b": 8.619, "c": 4.747, "beta": 98.81}, "sites": [["Ag", "2a", 0, 0, 0], ["Mn", "2a", 0, 0.3879, 0], ["As", "4c", 0.2195, 0.7268, 0.4156], ["O", "2b", 0, 0.8094, 0.5], ["O", "4c", 0.1262, 0.2165, 0.2759], ["O", "4c", 0.1741, 0.5605, 0.2444], ["O", "4c", 0.2203, 0.3755, 0.7938]], "relaxed_in": "r²SCAN+U (U = 1.7 eV on Mn)", "starting_structure": "a calculated one from the Open Quantum Materials Database"}, "ground_state": {"method": "r²SCAN+U", "program": "dft", "energy_above_hull_meV_per_atom": 24, "magnetic_order": "antiferromagnetic", "kind_of_order_is_decided_in_this_method": false}, "notes_on_the_results": {"notes": ["All of one atom's couplings add up to: Mn +6.10 meV. In such a sum each counts as positive where it favours this order. In the model, parallel spins lie 0.79 meV per spin above this order, with the structure held.", "In the model this order is stable against every small turn, so no spiral, canting or other order lies lower.", "The remaining notes are on the crystal's structure and ground state.", "The magnetic order is undecided, since the lowest states are too close to rank with confidence.", "The gap depends on the order: in r²SCAN+U and on the same k-points, another state, with a net moment of 4.0 μB per formula unit, has a gap that is 0.20 eV narrower."]}, "run_times": {"this_property": ["r²SCAN+U single point, 10 runs (22 atoms, spin-polarised): from 16 s to 46 s (both of those: 72 k-points) on 16 vCPUs (AMD EPYC), summing to 4.3 min.", "UppASD, classical Heisenberg Monte Carlo temperature scan with the model's ground state and spin waves (2 spins and 14 couplings per cell, supercells of some thousands of spins): 15 s on 16 vCPUs (Intel Xeon).", "Together these used 73 vCPU-minutes."]}}